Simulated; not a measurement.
{"formula": "GeP2Se6", "space_group": "R3", "property": "band gap under pressure", "method": {"name": "r²SCAN+rVV10, from cells of slightly less and more volume with the shape and atoms relaxed, at 0 K", "program": "dft", "known_error": "In our tests of r²SCAN on nine mostly stiff crystals without moments, the gap's dE/d ln V was on average 1.0 eV from the measured one and its dE/dP 7 meV per GPa, though a soft crystal's error per GPa can be many times that."}, "notes": ["Its molecules, chains or layers are only weakly bound to one another, so the modulus, and any slope per GPa, is rough."], "caution": "Some of these results are doubtful; see the notes after them.", "structure": {"cell": {"a": 6.245, "c": 19.825}, "sites": [["Ge", "3a", 0, 0, 0], ["P", "3a", 0, 0, 0.2759], ["P", "3a", 0, 0, 0.3878], ["Se", "9b", 0.0048, 0.3181, 0.084], ["Se", "9b", 0.005, 0.6907, 0.9147]], "relaxed_in": "r²SCAN+rVV10", "starting_structure": "a calculated one from the Alexandria database"}, "values": {"gap_slope_with_pressure_meV_per_GPa": -41.6, "gap_slope_with_log_volume_eV": 0.87, "least_direct_gap_slope_with_log_volume_eV": 0.86, "hydrostatic_bulk_modulus_GPa": 20.8}, "ground_state": {"method": "r²SCAN+rVV10", "program": "dft", "energy_above_hull_meV_per_atom": 5, "band_gap_eV": 0.59, "magnetic_order": "none"}, "notes_on_the_results": {"notes": ["With 2% less and more volume (steps of 0.02 in ln V), and the shape and atoms relaxed, the pressure changes by +0.45 and −0.38 GPa, which is a bulk modulus of 20.8 GPa. Each 1% of volume changes a by 0.19% and c by 0.61%.", "The r²SCAN+rVV10 gap changes by −16 meV when squeezed and by +19 meV when stretched, so dE/d ln V is 0.87 eV and dE/dP is −41.6 meV per GPa.", "The least direct gap changes by −16 meV when squeezed and by +18 meV when stretched, so its dE/d ln V is 0.86 eV and its dE/dP is −41.2 meV per GPa.", "A slope of under 1 eV in the volume is within the method's error, so even its sign is unsure.", "The remaining notes are on the crystal's structure and ground state.", "At its size, the gap in r²SCAN+rVV10 is typically 20 to 40% too narrow, by our tests, and can be under half the real one."]}, "run_times": {"this_property": ["r²SCAN+rVV10 relaxation in a fixed cell, 5 runs (9 atoms, 196 k-points): from 6 s (1 step) to 27 s (5 steps) on 16 vCPUs, summing to 67 s.", "r²SCAN+rVV10 single point with band energies, 3 runs (9 atoms, 100 k-points, bands at 40 k-points): 37 to 38 s each on 4 vCPUs (Intel Xeon), summing to 1.9 min.", "Together these used 25 vCPU-minutes."]}}